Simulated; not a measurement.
{"molecule": "HfH3", "what": "How hafnium trihydride ionises, takes up an electron and breaks into ions, in the gas", "formula": "H3Hf", "about": "Each species is calculated as one molecule in vacuum, in its lowest form found. Molecules are chosen to fill series, and some have never been made.", "series": ["The ions of MH3, in the gas", "The ions of HfH2X, in the gas", "The ions of HfX3, in the gas", "The ions of HfCp₃₋ₙHₙ, in the gas", "The ions of HfHₙ, in the gas", "The ions of HfH₃₋ₙFₙ, in the gas", "The ions of HfH₃₋ₙClₙ, in the gas", "The ions of HfH₃₋ₙ(NMe2)ₙ, in the gas", "Ions by the loss of H from MH3, in the gas", "Ions by the loss of H from HfH2X, in the gas", "Ions by the loss of X from HfH2X, in the gas", "Ions by the loss of X from HfX3, in the gas", "Ions by the loss of H from HfCp₃₋ₙHₙ, in the gas", "Ions by the loss of H from HfHₙ, in the gas", "Ions by the loss of H from HfH₃₋ₙFₙ, in the gas", "Ions by the loss of H from HfH₃₋ₙClₙ, in the gas"], "method": {"program": "PySCF 2.15.1, with density fitting. Our own code converges most of its orbitals, by direct minimisation, moves the atoms, and does some of its sums in a faster order.", "structures": "Relaxed in ωB97X-D3(BJ) and def2-TZVP (def2-SVP on C and H past 12 atoms), with core potentials beyond Kr, and with diffuse s and p functions for an anion. Differences of its forces gave the harmonic vibrations. Hirshfeld's charges and spins rest on spherical, spin-restricted Hartree–Fock atoms in their ground configurations, with fractional fillings.", "search": "A neutral's shapes, conformers and spins were searched with the learned potential OrbMol-v2, and then with DFT. Each ion was relaxed in its likely spins, first in def2-SVP, from the neutral's structure, from forms that the potential proposed and, with up to 8 atoms, from stretched and bent ones. It's the lowest form that any start reached, even if its bonds changed. Other isomers weren't searched for, and may lie lower.", "energies": "Differences of single points on those structures, with all electrons and scalar relativity (X2C), in x2c-TZVPPall with diffuse s, p and d functions (on H, x2c-TZVPall with a diffuse s). Each electronic state is the lowest found in ωB97X-D3(BJ), and the other methods start from it. Open shells are unrestricted, and so is a singlet where that was found to lower it. The main method is ωB97M-V, whose VV10 term is added after convergence, and B2GP-PLYP is a double hybrid. Each species has the spin that is lowest in ωB97M-V, unless all three other functionals put another lower. PBE0, and r²SCAN more so, tend to spread a hole or an extra electron too widely, which makes such ions too stable. An anion counts only if it holds its electron, in ωB97M-V and at its own structure, since the energy of one that doesn't depends on the basis.", "CCSD(T)": "On BHandHLYP's determinant of the same state, in x2c-QZVPPall with diffuse s to f functions (on H, x2c-TZVPPall with diffuse s and p). The empty orbitals are cut to the natural ones with fillings over about 10⁻⁴, and MP2 adds the rest. The valence is correlated, with the outer core of groups 1 to 12 and the filled d shell of groups 13 and 14. It isn't extrapolated to a complete basis.", "shared_terms": "Every method's value includes the same spin–orbit shift, from two-component X2C with Boettger's screening, in a split-valence basis, with 30% exact and 70% non-collinear Slater exchange, whose spin part is scaled where a transition metal's spin would otherwise change. In tests that scaling itself lowered a state by up to 0.14 eV (2% of an ionisation energy), and which states had it isn't recorded. The shift can also miss much of a degenerate level's lowering, which matters most in small radicals of heavy metals. Adiabatic values and thresholds are for 0 K, with the same unscaled zero-point energies. Vertical ones have none. An affinity is positive where the anion lies below the neutral.", "neutrals_whose_search_was_refined_in_PBE0-D3(BJ)_in_dft": ["HfH3", "HfH2"]}, "checks_against_measurements": ["On 24 measured vertical ionisation energies of transition metals' compounds (d⁰ and d¹⁰ halides and oxides, metallocenes and two carbonyls), ωB97M-V is off by a mean of 0.22 eV (2.3%), which passes the limit of 5% that was set beforehand, as do its trends. It had no case like this one, so this counts as unchecked.", "On 23 measured adiabatic ionisation energies of transition metals' compounds (small oxides, carbonyls, Cp compounds and three monofluorides), ωB97M-V is off by a mean of 0.22 eV (2.9%), which passes the limit of 5% that was set beforehand, as do its trends. It had no case like this one, so this counts as unchecked.", "On 36 measured adiabatic electron affinities of transition metals' compounds (mostly oxides and carbonyls, with only two halides), ωB97M-V is off by a mean of 0.20 eV (9.8%), which passes the limit of 12% that was set beforehand, as do its trends. Its mean signed error is -5.6%, and its largest is 0.82 eV. Its differences between related molecules are 32% off, and 71 of the 72 that are clearly not zero have the right sign. The other methods' mean errors are PBE0-D3(BJ) 9.5% on 36, r²SCAN-D4 10.7% on 36, B2GP-PLYP-D3(BJ) 18.5% on 36, CCSD(T) 4.9% on 30.", "On 14 measured vertical detachment energies (two thirds of them of metal halides' closed-shell anions), ωB97M-V is off by a mean of 0.13 eV (2.7%), but that is too few to judge. It gave no value for 1 more. Its mean signed error is -2.0%, and its largest is 0.22 eV. Its differences between related molecules are 17% off, and 5 of the 5 that are clearly not zero have the right sign. The other methods' mean errors are PBE0-D3(BJ) 11.1% on 14, r²SCAN-D4 15.0% on 14, B2GP-PLYP-D3(BJ) 5.4% on 14, CCSD(T) 1.2% on 14.", "On 16 measured thresholds of dissociative ionisation (of halomethanes, three hydrides and three carbonyls), ωB97M-V is off by a mean of 0.25 eV (2.1%), which passes the limit of 3% that was set beforehand, as do its trends. It had no case like this one, so this counts as unchecked.", "Vertical affinities and the other thresholds have no check of their own."], "check_of_the_search": "120 of these molecules, of up to 25 atoms, were drawn at random and calculated again from other starts, with twice the search. Of 63 main-group ones, 59 kept their ionisation energies and adiabatic affinity within 0.05 eV (about 0.5% of an ionisation energy), and in 1 a value changed by over 0.2 eV or only one search found the ion. Of 57 with a transition metal, 54 kept their ionisation energies and adiabatic affinity within 0.05 eV (about 0.5% of an ionisation energy), and in none a value changed by over 0.2 eV or only one search found the ion.", "check_in_a_second_code": "Psi4 1.11 repeated ωB97M-V's single points for 56 small molecules drawn at random, from its own first guess and with no search for the electronic state. Of 99 adiabatic ionisation energies and affinities, 88 agree within 0.02 eV (about 0.2% of an ionisation energy, or 1% of an affinity), and 9 differ by over 0.1 eV. In 8 of those Psi4's total energies are the higher, as they would be if it stopped in a higher state. The median difference is 0.3 meV. ", "doubts": ["Some of these results are doubtful; see the notes after them."], "ionisation": {"vertical_ionisation_energy": {"eV": {"ωB97M-V": 7.7, "PBE0-D3(BJ)": 7.78, "r²SCAN-D4": 7.91, "B2GP-PLYP-D3(BJ)": 7.74, "CCSD(T)": 7.69}, "agreement": "They agree on its sign, and span 0.22 eV (3% of ωB97M-V's).", "of_which_eV": {"spin–orbit": 0.03}}, "adiabatic_ionisation_energy": {"eV": {"ωB97M-V": 7.31, "PBE0-D3(BJ)": 7.35, "r²SCAN-D4": 7.45, "B2GP-PLYP-D3(BJ)": 7.31, "CCSD(T)": 7.31}, "agreement": "They agree on its sign, and span 0.14 eV (2% of ωB97M-V's).", "of_which_eV": {"zero-point": 0.07, "spin–orbit": 0.01}}, "the_ion's_relaxation_from_the_neutral's_structure_in_ωB97M-V_eV": -0.44, "the_orbital_that_is_emptied_in_ωB97M-V": {"percent_on": {"Hf 5d": 70, "Hf 6s": 22, "beyond the free atoms' filled and partly filled shells": 8}, "rms_radius_Å": 1.5, "without_that_electron_it_is_a": "singlet"}}, "attachment": {"vertical_electron_affinity": {"eV": {"ωB97M-V": 0.34, "PBE0-D3(BJ)": 0.42, "r²SCAN-D4": 0.52, "B2GP-PLYP-D3(BJ)": 0.33, "CCSD(T)": 0.51}, "agreement": "They agree on its sign, and span 0.19 eV (56% of ωB97M-V's).", "of_which_eV": {"spin–orbit": 0.07}}, "adiabatic_electron_affinity": {"eV": {"ωB97M-V": 0.44, "PBE0-D3(BJ)": 0.51, "r²SCAN-D4": 0.61, "B2GP-PLYP-D3(BJ)": 0.49, "CCSD(T)": 0.63}, "agreement": "They agree on its sign, and span 0.19 eV (43% of ωB97M-V's).", "of_which_eV": {"zero-point": 0.09, "spin–orbit": 0.07}}, "anion's_vertical_detachment_energy": {"eV": {"ωB97M-V": 0.42, "PBE0-D3(BJ)": 0.49, "r²SCAN-D4": 0.6, "B2GP-PLYP-D3(BJ)": 0.47, "CCSD(T)": 0.59}, "agreement": "They agree on its sign, and span 0.18 eV (43% of ωB97M-V's).", "of_which_eV": {"spin–orbit": 0.07}}, "the_ion's_relaxation_from_the_neutral's_structure_in_ωB97M-V_eV": -0.01, "the_extra_electron's_orbital_in_the_relaxed_anion_in_ωB97M-V": {"percent_on": {"Hf 5d": 68, "Hf 6s": 24, "beyond the free atoms' filled and partly filled shells": 6}, "rms_radius_Å": 2.2, "without_that_electron_it_is_a": "doublet"}}, "breaking": {"a_threshold_is": "The least energy that an electron has to bring, for two parts at rest in their lowest forms. An ion can appear later than that, since no barrier or rate of breaking is calculated, and attachment happens only at the molecule's resonances, which aren't calculated either. A negative threshold means that the step gives out energy. To break a bond into neutrals or an ion pair, an electron usually has to excite the molecule first, which can take several eV more than the energy given. Only the breaks that are listed were calculated, and another, such as one within a ligand or the loss of H2 or HX, may need less.", "breaks": [{"parts": [{"species": "HfH2", "name": "hafnium dihydride", "spins": {"HfH2": "singlet", "HfH2⁺": "doublet", "HfH2⁻": "doublet"}, "in_ωB97M-V_eV": {"adiabatic ionisation energy": 7.07, "adiabatic electron affinity": 0.54}}, {"species": "H", "name": "hydrogen atom", "spins": {"H": "doublet", "H⁺": "singlet", "H⁻": "singlet"}, "in_ωB97M-V_eV": {"adiabatic ionisation energy": 13.45, "adiabatic electron affinity": 0.76}}], "thresholds": [{"bond dissociation energy at 0 K": "HfH3 → HfH2 + H", "eV": {"ωB97M-V": 3.14, "PBE0-D3(BJ)": 3.11, "r²SCAN-D4": 3.19, "B2GP-PLYP-D3(BJ)": 3.16, "CCSD(T)": 3.13}, "agreement": "They agree on its sign, and span 0.08 eV (3% of ωB97M-V's).", "of_which_eV": {"zero-point": -0.15, "spin–orbit": -0.07}}, {"dissociative ionisation": "e⁻ + HfH3 → HfH2⁺ + H + 2 e⁻", "eV": {"ωB97M-V": 10.21, "PBE0-D3(BJ)": 10.14, "r²SCAN-D4": 10.27, "B2GP-PLYP-D3(BJ)": 10.12, "CCSD(T)": 10.21}, "agreement": "They agree on its sign, and span 0.15 eV (1% of ωB97M-V's).", "of_which_eV": {"zero-point": -0.12, "spin–orbit": -0.01}, "dissociation_energy_of_HfH3⁺_into_these_in_ωB97M-V_eV": 2.91}, {"dissociative ionisation": "e⁻ + HfH3 → HfH2 + H⁺ + 2 e⁻", "eV": {"ωB97M-V": 16.59, "PBE0-D3(BJ)": 16.75, "r²SCAN-D4": 16.8, "B2GP-PLYP-D3(BJ)": 16.74, "CCSD(T)": 16.73}, "agreement": "They agree on its sign, and span 0.21 eV (1% of ωB97M-V's).", "of_which_eV": {"zero-point": -0.15, "spin–orbit": -0.07}, "dissociation_energy_of_HfH3⁺_into_these_in_ωB97M-V_eV": 9.29}, {"dissociative attachment": "e⁻ + HfH3 → HfH2⁻ + H", "eV": {"ωB97M-V": 2.61, "PBE0-D3(BJ)": 2.53, "r²SCAN-D4": 2.57, "B2GP-PLYP-D3(BJ)": 2.65, "CCSD(T)": 2.45}, "agreement": "They agree on its sign, and span 0.20 eV (8% of ωB97M-V's).", "of_which_eV": {"zero-point": -0.2, "spin–orbit": -0.16}, "dissociation_energy_of_HfH3⁻_into_these_in_ωB97M-V_eV": 3.05}, {"dissociative attachment": "e⁻ + HfH3 → HfH2 + H⁻", "eV": {"ωB97M-V": 2.38, "PBE0-D3(BJ)": 2.53, "r²SCAN-D4": 2.51, "B2GP-PLYP-D3(BJ)": 2.65, "CCSD(T)": 2.4}, "agreement": "They agree on its sign, and span 0.27 eV (11% of ωB97M-V's).", "of_which_eV": {"zero-point": -0.15, "spin–orbit": -0.07}, "dissociation_energy_of_HfH3⁻_into_these_in_ωB97M-V_eV": 2.82}, {"ion pair": "e⁻ + HfH3 → HfH2⁺ + H⁻ + e⁻", "eV": {"ωB97M-V": 9.45, "PBE0-D3(BJ)": 9.55, "r²SCAN-D4": 9.59, "B2GP-PLYP-D3(BJ)": 9.61, "CCSD(T)": 9.48}, "agreement": "They agree on its sign, and span 0.16 eV (2% of ωB97M-V's).", "of_which_eV": {"zero-point": -0.12, "spin–orbit": -0.01}}]}], "notes": ["In ωB97M-V the lowest dissociative ionisation here is e⁻ + HfH3 → HfH2⁺ + H + 2 e⁻, at 10.21 eV. It's the lowest in the other methods too.", "In ωB97M-V the lowest dissociative attachment here is e⁻ + HfH3 → HfH2 + H⁻, at 2.38 eV. It's the lowest in the other methods too."]}, "structures": [{"species": "HfH3", "spin": "doublet", "⟨S²⟩_in_ωB97M-V": 0.75, "in_ωB97X-D3(BJ)": {"parts": [{"part": "Hf", "count": 1, "Hirshfeld_charge_e": 0.61, "Hirshfeld_spin": 0.97}, {"part": "H", "count": 3, "distances_Å": {"Hf–H": 1.874}, "Hirshfeld_charge_e": -0.2, "Hirshfeld_spin": 0.01}], "angles_degrees": {"H–Hf–H": [119]}, "zero_point_energy_eV": 0.393, "harmonic_wavenumbers_cm⁻¹": "156 640 640 1613 1613 1679", "atoms_Å": "Hf 0.000 0.000 0.000; H 0.479 -1.811 -0.062; H -1.630 0.540 -0.751; H 1.328 1.283 0.318"}}, {"species": "HfH3⁺", "spin": "singlet", "spins_relaxed": ["singlet", "triplet"], "starts_relaxed": {"by the learned potential": 36, "by DFT": 9}, "in_ωB97X-D3(BJ)": {"parts": [{"part": "Hf", "count": 1, "Hirshfeld_charge_e": 1.3}, {"part": "H", "count": 3, "distances_Å": {"Hf–H": 1.787}, "Hirshfeld_charge_e": -0.1}], "angles_degrees": {"H–Hf–H": [104]}, "zero_point_energy_eV": 0.459, "harmonic_wavenumbers_cm⁻¹": "491 626 626 1880 1880 1908", "atoms_Å": "Hf 0.000 0.000 0.000; H 0.590 -1.559 -0.644; H -1.244 0.498 -1.182; H 1.353 1.124 -0.317"}}, {"species": "HfH3⁻", "spin": "singlet", "spins_relaxed": ["singlet", "triplet"], "electronic_energies_of_other_low_spins_over_this_one_eV": {"triplet": {"ωB97M-V": 0.06, "PBE0-D3(BJ)": 0.03, "r²SCAN-D4": 0.1, "B2GP-PLYP-D3(BJ)": 0.18}}, "starts_relaxed": {"by the learned potential": 36, "by DFT": 14}, "in_ωB97X-D3(BJ)": {"parts": [{"part": "Hf", "count": 1, "Hirshfeld_charge_e": -0.22}, {"part": "H", "count": 3, "distances_Å": {"Hf–H": 1.919}, "Hirshfeld_charge_e": -0.26}], "angles_degrees": {"H–Hf–H": [120]}, "zero_point_energy_eV": 0.299, "harmonic_wavenumbers_cm⁻¹": "149 182 238 1352 1355 1546", "atoms_Å": "Hf 0.000 0.000 0.000; H 0.404 -1.872 0.115; H -1.745 0.561 -0.569; H 1.332 1.306 0.448"}}], "notes_on_the_results": {"doubts": ["The triplet of HfH3⁻ lies too close to its singlet to be sure of its spin.", "In the reference determinant of CCSD(T), HfH3⁻ is a mixture of spins (⟨S²⟩ is 0.38, against 0.00 for a pure singlet), which makes CCSD(T) less sure.", "In ωB97M-V, HfH2 is a mixture of spins (⟨S²⟩ is 0.32, against 0.00 for a pure singlet), and no energy is corrected for that.", "In the reference determinant of B2GP-PLYP-D3(BJ), HfH2⁻ is a mixture of spins (⟨S²⟩ is 1.10, against 0.75 for a pure doublet), which makes B2GP-PLYP-D3(BJ) less sure.", "In ωB97M-V, HfH3⁻ at the neutral's structure is a mixture of spins (⟨S²⟩ is 0.18, against 0.00 for a pure singlet), and no energy is corrected for that."]}, "run_times": ["ωB97X-D3(BJ) relaxations of a neutral species, with its vibrations, and its single points in four functionals and with spin–orbit coupling, and its ions at that structure, its Hartree–Fock orbitals and its dipole in small fields, in PySCF, 3 runs (1 to 4 atoms): 6 to 295 s each on 4 vCPUs (AMD EPYC).", "CCSD(T) in a quadruple-zeta basis, in PySCF, 9 runs (1 to 4 atoms): 4 to 143 s each on 4 vCPUs (AMD EPYC).", "search over the ions' shapes, conformers and spins, with the learned potential OrbMol-v2, 2 runs (3 to 4 atoms): 18 to 20 s each on 4 vCPUs (AMD EPYC).", "ωB97X-D3(BJ) relaxations of a cation, with its vibrations, and its single points in four functionals and with spin–orbit coupling, in PySCF, 3 runs (1 to 4 atoms): 4 to 146 s each on 4 vCPUs (AMD EPYC).", "ωB97X-D3(BJ) relaxations of an anion, with its vibrations, and its single points in four functionals and with spin–orbit coupling, in PySCF, 3 runs (1 to 4 atoms): 4 to 358 s each on 4 vCPUs (AMD EPYC).", "a repeat of two charges' ωB97M-V single points, for the orbital between them, in PySCF (4 atoms): 23 s on 4 vCPUs (AMD EPYC)."]}